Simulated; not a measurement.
{"formula": "Mg2Ni2Ga", "space_group": "C2/c", "property": "plasma frequency and Fermi velocity", "method": {"name": "r²SCAN", "program": "The DFT code and BoltzTraP2 26.3.1", "known_error": "In our tests on 28 metals, its plasma frequencies missed the measured ones by 13% in the median and were mostly too high, most of all in the magnets Fe and FeSn, at 1.7 and 2.6 times the measured."}, "notes": ["BoltzTraP2 interpolated the bands from 2822 irreducible k-points. The sums over the Fermi surface are at 300 K, without spin–orbit coupling. The plasma frequency is Drude's, unscreened. All electrons are taken to have one mean free path λ, which isn't calculated. Correlations that make electrons heavier are left out."], "values": {"plasma_frequency_eV": 3.92, "rms_fermi_velocity_1e5_m_per_s": 5.31, "resistivity_times_mean_free_path_1e-16_ohm_m2": 18.8, "lowest_plasma_frequency_eV": 3.02, "highest_plasma_frequency_eV": 5.23, "resistivity_times_mean_free_path_along_best_axis_1e-16_ohm_m2": 11.6, "resistivity_times_mean_free_path_along_worst_axis_1e-16_ohm_m2": 27.4}, "structure": {"cell": {"a": 8.821, "b": 5.04, "c": 6.996, "beta": 104.02}, "sites": [["Mg", "8f", 0.1518, 0.1366, 0.1503], ["Ni", "8f", 0.1327, 0.3602, 0.501], ["Ga", "4e", 0, 0.6479, 0.25]], "relaxed_in": "r²SCAN", "starting_structure": "a calculated one from the Alexandria database"}, "ground_state": {"method": "r²SCAN", "program": "dft", "energy_above_hull_meV_per_atom": 52, "magnetic_order": "none"}, "notes_on_the_results": {"notes": ["The plasma frequency is 5.23 eV along c, 3.10 along b and 3.02 normal to the bc plane, with a root mean square of 3.92. On their own k-mesh, these sums have 0.32 states per eV and atom at the Fermi level.", "The resistivity times λ is 11.6 × 10⁻¹⁶ Ω m² along c, 27.2 normal to the bc plane and 27.4 along b, with a harmonic mean of 18.8."]}, "run_times": {"this_property": ["r²SCAN single point with band energies, 8 runs (10 atoms, 300 k-points): from 13 s (bands at 320 k-points) to 36 s (bands at 1,411 k-points) on 16 vCPUs (AMD EPYC), summing to 3.1 min.", "BoltzTraP2, band interpolation and Boltzmann transport, 4 runs (10 atoms, 6 bands): from 4 s (140 irreducible k-points) to 60 s (2,822 irreducible k-points) on 4 vCPUs (AMD EPYC), summing to 76 s.", "Together these used 55 vCPU-minutes."]}}